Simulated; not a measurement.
{"formula": "Ti6IrP2", "space_group": "P-62m", "property": "relaxed structure and formation energy", "method": {"name": "r²SCAN", "program": "dft", "known_error": "On compounds other than oxides and halides in our tests, it missed measured formation enthalpies by 0.06 eV per atom and volumes by 1.6% on average. Its competing phases and elements may have used any of our builds. Put on one zero, their energies agreed within 0.13 meV per atom in nine of ten, but about one magnetic run in fifty ended in another state."}, "notes": ["A learned potential took the relaxation's first steps, and DFT finished it. No distortion of lower symmetry was looked for, except any that an order of spins or orbitals brings, so the crystal may be unstable against one.", "The values with spin–orbit coupling rest on a further run, with no atom moved and the spins started along c. All the others leave it out.", "The hull is built from a list of measured and predicted phases of these elements, in the same method. Most of those were relaxed by a learned potential and then loosely by DFT, which in a few left the potential's cell as it was.", "In our tests the cohesive energies of 22 transition metals missed by 0.4 eV per atom on average, and a compound carries its elements' errors in proportion.", "The states at the Fermi level are averaged over about 0.1 eV.", "A label such as Ti1 counts that element's sites, in the structure's order.", "The formation energy is relative to ω-Ti (lower in r²SCAN than its usual form), fcc Ir and black P (measured enthalpies usually start from red P or else from white P, which lies higher).", "Our list of phases has no other structure of this formula, so none was compared."], "caution": "Some of these results are doubtful; see the notes after them.", "structure": {"cell": {"a": 6.903, "c": 3.359}, "sites": [["Ti", "3f", 0.4171, 0, 0], ["Ti", "3g", 0.7329, 0, 0.5], ["Ir", "1a", 0, 0, 0], ["P", "2d", "1/3", "2/3", 0.5]], "relaxed_in": "r²SCAN", "before_relaxation": {"source": "a guess, made by putting other elements into a structure that a learned potential had relaxed, and scaling its cell", "space_group": "P-62m", "cell": {"a": 6.956, "c": 3.384}, "sites": [["Ti", "3f", 0.4121, 0, 0], ["Ti", "3g", 0.7551, 0, 0.5], ["Ir", "1a", 0, 0, 0], ["P", "2d", "1/3", "2/3", 0.5]]}}, "values": {"formation_energy_eV_per_atom": -0.946, "energy_above_hull_meV_per_atom": 91, "cohesive_energy_eV_per_atom": 5.61, "band_gap_eV": 0.0, "states_at_fermi_level_per_eV_per_atom": 0.74, "unenhanced_sommerfeld_coefficient_mJ_per_K2_per_mol_of_atoms": 1.75, "density_g_per_cm3": 6.48, "volume_Å3_per_atom": 15.4, "magnetic_order": "antiferromagnetic", "kind_of_order_is_decided_in_this_method": true, "net_moment_μB_per_formula_unit": 0.0, "formation_energy_with_spin_orbit_eV_per_atom": -0.948, "band_gap_with_spin_orbit_eV": 0.0, "states_at_fermi_level_with_spin_orbit_per_eV_per_atom": 0.76, "dimensions_of_bonding": 3, "is_polar": false, "nearest_neighbours_Å": {"Ti–Ir": 2.49, "Ti–P": 2.56}, "neighbours": {"Ti1": "4 P at 2.67 Å, 8 Ti (2 at 2.75, 4 at 3.03 and 2 at 3.36 Å) and 1 Ir at 2.88 Å", "Ti2": "2 Ir at 2.49 Å, 2 P at 2.56 Å and 10 Ti at 2.75 to 3.36 Å", "Ir": "9 Ti (6 at 2.49 and 3 at 2.88 Å)", "P": "9 Ti (3 at 2.56 and 6 at 2.67 Å)"}, "shortest_distances_of_other_pairs_Å": {"Ir–Ir": 3.36}, "lowest_mixture_of_other_formulas": [{"formula": "Ti2P", "space_group": "Pnma", "share_of_atoms": 0.667, "formation_energy_eV_per_atom": -1.165, "structure_is_from": "OQMD"}, {"formula": "Ti2Ir", "space_group": "I4/mmm", "share_of_atoms": 0.333, "formation_energy_eV_per_atom": -0.781, "structure_is_by_analogy": true}], "energy_above_that_mixture_meV_per_atom": 91}, "notes_on_the_results": {"notes": ["Through its 4 P, Ti1 shares edges with 8 Ti, and corners with 16 Ti (Ti–P–Ti 71 to 141°). Through its 2 P, Ti2 shares edges with 2 Ti, and corners with 12 Ti (Ti–P–Ti 71 to 141°). That count leaves out Ir.", "Only some starts reach its moments, and DFT often gives such a metal moments that the real one lacks, so this one's may not be real.", "In its magnetic order, a distortion strains the crystal by up to 0.2%, which is averaged out in the structure that is given."]}, "run_times": {"relaxation_and_ground_state": ["The learned potential PET-MAD, first guess at the structure, which DFT may not use (9 atoms): 11 s on 4 vCPUs (AMD EPYC).", "r²SCAN single point, 20 runs (9 atoms): from 9 s (275 k-points, light settings) to 37 s (275 k-points, spin-polarised, light settings) on 4 vCPUs (AMD EPYC), summing to 6.9 min.", "r²SCAN single point, 6 runs (18 atoms): from 13 s (216 k-points, light settings) to 72 s (512 k-points, spin-polarised) on 16 vCPUs, summing to 3.6 min.", "r²SCAN relaxation, 5 runs (spin-polarised): from 21 s (9 atoms, 396 k-points, 4 steps) to 66 s (18 atoms, 144 k-points, 5 steps) on 16 vCPUs, summing to 2.9 min.", "r²SCAN single point with band energies (18 atoms, 512 k-points, bands at 141 k-points, spin-polarised): 2.0 min on 16 vCPUs (AMD EPYC).", "r²SCAN single point with density of states (18 atoms, 75 k-points, 600-point k-mesh for the density of states, spin-polarised): 47 s on 16 vCPUs (AMD EPYC).", "r²SCAN+SOC single point with density of states (18 atoms, 75 k-points, 600-point k-mesh for the density of states): 88 s on 16 vCPUs (AMD EPYC).", "Together these used 3.3 vCPU-hours."]}}